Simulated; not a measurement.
{"formula": "MgZn3", "space_group": "R-3m", "property": "Bader charges", "method": {"name": "r²SCAN, with Bader's analysis of the density", "program": "our DFT code", "known_error": "In our tests on over 100 crystals, our DFT code's and VASP's mean charges of an element differed by 0.01 e in the median, and by about 0.3 e at most, in perchlorates, where our DFT code's match a calculation with all the electrons."}, "notes": ["Sites are numbered by element in the order of the structure's list, and are given only where an element's atoms differ by 0.05 e or more.", "A Bader charge is not an oxidation state: in a salt it's usually smaller, and in an alloy it also counts how the atoms share the space.", "Our own script averages the atoms' charges, and gives any maximum of the density on a bond between two like atoms of a non-metal or metalloid to those atoms.", "Electrons between the atoms, as in an electride, count as an atom's unless the density has a maximum there."], "caution": "The crystal's structure or ground state is in some doubt; see the notes after the results.", "structure": {"cell": {"a": 5.127, "c": 25.16}, "sites": [["Mg", "3a", 0, 0, 0], ["Mg", "6c", 0, 0, 0.1425], ["Zn", "3b", 0, 0, 0.5], ["Zn", "6c", 0, 0, 0.3336], ["Zn", "18h", 0.1648, 0.8352, 0.2491]], "relaxed_in": "r²SCAN", "starting_structure": "a calculated one from the Alexandria database"}, "values": {"mean_charges_e": {"Mg": 1.57, "Zn": -0.52}, "charges_of_unlike_sites_e": {"Zn1": -0.7, "Zn2": -0.41, "Zn3": -0.53}, "mean_basin_volumes_Å3": {"Mg": 6.8, "Zn": 18.9}}, "ground_state": {"method": "r²SCAN", "program": "our DFT code", "energy_above_hull_meV_per_atom": 24, "magnetic_order": "none"}, "notes_on_the_results": {"notes": ["The remaining notes are on the crystal's structure and ground state.", "The crystal's relaxation began in space group C2/m with 12 atoms in the primitive cell, and ended within 0.03 Å of the higher symmetry of space group R-3m.", "Learned potentials relaxed some other structures of this formula and put them higher, and DFT didn't calculate them, so one may still be lower."]}, "run_times": {"this_property": ["Our DFT code, r²SCAN single point with Bader charges (12 atoms, 500 k-points): 20 s on 16 vCPUs (AMD EPYC)."]}}